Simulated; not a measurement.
{"formula": "Sr8MgPd2", "space_group": "C2/m", "property": "relaxed structure and formation energy", "method": {"name": "r²SCAN", "program": "our DFT code", "known_error": "On alloys and other crystals with few anions or none in our tests, it missed measured formation enthalpies by 0.05 eV per atom and volumes by 1.5% on average. Its competing phases and elements may have used any of our builds. Put on one zero, their energies agreed within 0.13 meV per atom in nine of ten, but about one magnetic run in fifty ended in another state."}, "notes": ["A learned potential took the relaxation's first steps, and DFT finished it. No distortion of lower symmetry was looked for, except any that an order of spins or orbitals brings, so the crystal may be unstable against one.", "The hull is built from a list of measured and predicted phases of these elements, in the same method. Most of those were relaxed by a learned potential and then loosely by DFT, which in a few left the potential's cell as it was.", "In our tests the cohesive energies of 22 transition metals missed by 0.4 eV per atom on average, and a compound carries its elements' errors in proportion.", "The states at the Fermi level are averaged over about 0.1 eV.", "A label such as Sr1 counts that element's sites, in the structure's order.", "The formation energy is relative to fcc Sr (ferromagnetic in r²SCAN, unlike the real metal; the moments lower that metal by about 8 meV per Sr atom), hcp Mg and fcc Pd (ferromagnetic in r²SCAN, unlike the real metal; the moments lower that metal by about 10 meV per Pd atom).", "Our list of phases has no other structure of this formula, so none was compared."], "structure": {"cell": {"a": 9.853, "b": 14.545, "c": 6.321, "beta": 102.47}, "sites": [["Sr", "4g", 0, 0.2494, 0], ["Sr", "4i", 0.3827, 0, 0.2099], ["Sr", "8j", 0.1959, 0.1344, 0.5841], ["Mg", "2a", 0, 0, 0], ["Pd", "4h", 0, 0.3137, 0.5]], "relaxed_in": "r²SCAN", "before_relaxation": {"source": "a calculated one from the Alexandria database", "space_group": "C2/m", "cell": {"a": 9.859, "b": 14.581, "c": 6.328, "beta": 102.97}, "sites": [["Sr", "4g", 0, 0.2478, 0], ["Sr", "4i", 0.3835, 0, 0.2069], ["Sr", "8j", 0.1973, 0.1336, 0.5838], ["Mg", "2a", 0, 0, 0], ["Pd", "4h", 0, 0.3137, 0.5]]}}, "values": {"formation_energy_eV_per_atom": -0.204, "energy_above_hull_meV_per_atom": 81, "cohesive_energy_eV_per_atom": 2.41, "band_gap_eV": 0.0, "states_at_fermi_level_per_eV_per_atom": 0.87, "unenhanced_sommerfeld_coefficient_mJ_per_K2_per_mol_of_atoms": 2.06, "density_g_per_cm3": 3.52, "volume_Å3_per_atom": 40.2, "magnetic_order": "none", "dimensions_of_bonding": 3, "is_polar": false, "nearest_neighbours_Å": {"Sr–Pd": 3.22, "Sr–Mg": 3.63}, "neighbours": {"Sr1": "2 Pd at 3.30 Å (147° apart), 1 Mg at 3.63 Å and 8 Sr (2 at 3.92, 2 at 3.95 and 4 at 4.13 Å)", "Sr2": "2 Pd at 3.34 Å (109° apart), 1 Mg at 3.72 Å and 6 Sr at 3.83 to 4.13 Å", "Sr3": "2 Pd at 3.22 and 3.24 Å (109° apart), 7 Sr at 3.75 to 4.13 Å and 2 Mg at 4.08 and 4.25 Å", "Mg": "12 Sr at 3.63 to 4.25 Å [cuboctahedron]", "Pd": "8 Sr at 3.22 to 3.34 Å [square antiprism]"}, "lowest_mixture_of_other_formulas": [{"formula": "Sr6Pd", "space_group": "Pnma", "share_of_atoms": 0.764, "formation_energy_eV_per_atom": -0.217, "structure_is_from": "Alexandria"}, {"formula": "SrMgPd", "space_group": "Pnma", "share_of_atoms": 0.164, "formation_energy_eV_per_atom": -0.537, "structure_is_by_analogy": true}, {"formula": "SrMg2Pd", "space_group": "Cmcm", "share_of_atoms": 0.073, "formation_energy_eV_per_atom": -0.445, "structure_is_from": "the Materials Project"}], "energy_above_that_mixture_meV_per_atom": 81}, "repeats": [{"of": "relaxation and ground state", "report": ["VASP relaxed Sr₈MgPd₂ again in r²SCAN, from our DFT code's structure but with its own starting spins, with VASP's own PAW files and energies of the elements. Our DFT code's values are in brackets.", "It has space group C2/m, with a = 9.860 Å (9.853 Å), b = 14.541 Å (14.545 Å), c = 6.310 Å (6.321 Å), β = 102.50° (102.47°), and no atom shifted by more than 0.007 Å within the cell.", "Formation energy: −0.206 eV per atom (−0.204).", "Volume: 40.15 Å³ per atom (40.20).", "Gap: 0.00 eV (0.00).", "Net moment: 0.53 μB per formula unit (0.00).", "Largest site moment: 0.02 μB (0.00).", "Magnetism: undecided, since no order with opposed spins was tried. The results here are for parallel spins, which make it ferromagnetic, with a net moment of 0.53 μB per formula unit (μ₀M = 0.014 T). It lies between the atoms. DFT often gives a metal weak moments that the real one lacks, so these may not be real.", "This is the lowest state found from two collinear starts."], "run_times": {"this_calculation": ["The learned potential PET-OMat, finite-difference Hessian to precondition DFT's relaxation, 3 runs (11 atoms): 8 to 15 s each on 4 vCPUs, summing to 32 s."]}}], "notes_on_the_results": {"notes": ["No moments survive from a start with parallel spins."]}, "run_times": {"relaxation_and_ground_state": ["The learned potential PET-MAD, first guess at the structure, which DFT may not use (11 atoms): 19 s on 4 vCPUs (AMD EPYC).", "Our DFT code, r²SCAN single point, 2 runs (11 atoms): 28 s (80 k-points, light settings) and 62 s (24 k-points, spin-polarised) on 4 vCPUs (Intel Xeon).", "Our DFT code, r²SCAN single point (11 atoms, 80 k-points, spin-polarised, light settings): 18 s on 16 vCPUs (Intel Xeon).", "Our DFT code, r²SCAN relaxation, 2 runs (11 atoms): 15 s (200 k-points, 3 steps) and 16 s (96 k-points, 5 steps) on 16 vCPUs (AMD EPYC).", "Our DFT code, r²SCAN single point with band energies (11 atoms, 120 k-points, bands at 180 k-points): 28 s on 16 vCPUs (Intel Xeon).", "Together these used 28 vCPU-minutes."]}}